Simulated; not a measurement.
{"reaction": "BMe2(OtBu) → BMe2 + OtBu", "what": "Loss of OtBu from (tert-butoxy)dimethylborane as a radical, in the gas", "ligands": {"Me": "methyl", "OtBu": "tert-butoxo"}, "about": "Each species is calculated as one uncharged molecule in vacuum, in its lowest form found, whatever its form in a real solid, liquid or vapour. Molecules are chosen to fill series, and some have never been made.", "series": ["Loss of OtBu from MMe2(OtBu) as a radical, in the gas", "Loss of X from BMe2X as a radical, in the gas", "Loss of OtBu from B(OtBu)Z2 as a radical, in the gas"], "method": {"program": "The DFT code, in Gaussian basis sets, with all electrons and scalar relativity (X2C).", "structures": "Shapes, conformers and spins were searched with the learned potential OrbMol-v2. The lowest few of each spin were then relaxed in PBE0-D3(BJ), which also gave the harmonic vibrations. That used x2c-TZVPPall on C and H, and the energies' basis on other atoms.", "energies": "Single points on those structures, each with a search for lower electronic states, in x2c-TZVPPall (quadruple zeta from K on) with added diffuse functions, and with no counterpoise correction. Open shells are unrestricted, and so is a singlet where that lowers it. Each species has the spin that is lowest in ωB97M-V, which is the main method. ωB97M(2) is a double hybrid.", "CCSD(T)": "On restricted Hartree–Fock orbitals, in x2c-TZVPPall, plus MP2's change on going to x2c-QZVPPall with added diffuse functions. Hf to Hg instead have cc-pwCVTZ-PP and cc-pwCVQZ-PP, with core potentials. The valence is correlated, with any shells just under it, and the rest is frozen. It isn't extrapolated to a complete basis.", "thermal_terms": "An ideal gas at 1 bar, of rigid rotors with PBE0-D3(BJ)'s unscaled harmonic vibrations. The entropy of modes under about 100 cm⁻¹ is damped by Grimme's formula. Only one conformer counts, so entropies and free energies of floppy molecules are rough. All the methods share these terms, and the spin–orbit shift.", "charges_and_bond_orders": "Intrinsic charges and spin populations come from the DFT code's own form of intrinsic atomic orbitals, and bond orders are Wiberg–Mayer indices in similar orbitals.", "spin_orbit_coupling": "Only degenerate radicals' first-order lowering is counted, from their PBE0 orbitals, or for a free atom from the DFT code's built-in PBE atom."}, "check_against_measurements": "This reaction counts as unchecked, as the check had too few cases like it. On 36 measured main-group bond enthalpies (nearly all to H, halogens or alkyls, and none of them to Ga or In), ωB97M-V is off by a mean of 10 kJ/mol (3.1%), and passes the marks that were set beforehand.", "check_of_the_search": "Of 139 random reactions that were searched again, with 2.5 times the effort and other random starts, 0 of 263 species and 2 of 32 saddles came out over 4 kJ/mol lower. The largest fall in a barrier was 41 kJ/mol (13%). The reaction enthalpies moved by a mean of 0.1 kJ/mol (0.04%). That leaves out 1 whose repeat hadn't ended.", "products_less_reactants": {"enthalpy_at_298_K_kJ_per_mol": {"ωB97M-V": 565.8, "PBE0-D3(BJ)": 538.6, "r²SCAN-D4": 525.8, "ωB97M(2)": 568.0, "CCSD(T)": 568.4}, "agreement": "The 5 values agree on its sign. They span 43 kJ/mol, or 8% of ωB97M-V's.", "its_parts_kJ_per_mol": {"ωB97M-V electronic energy": 584.5, "spin–orbit shift": -0.8, "PBE0-D3(BJ) zero-point energy": -22.0, "heating to 298 K": 4.1}, "PBE0-D3(BJ)_entropy_at_298_K_J_per_mol_K": 192, "ωB97M-V_Gibbs_energy_at_1_bar_kJ_per_mol": {"298 K": 509, "500 K": 468, "700 K": 429}, "D3(BJ)_dispersion's_part_of_PBE0's_value_kJ_per_mol": 12.6}, "the_broken_bond_in_PBE0-D3(BJ)": {"ligand": "OtBu", "distances_Å": {"B–O": 1.357}, "bond_order": 1.23, "relaxed_force_constant_N_per_m": 621, "ligand's_intrinsic_charge_e": -0.15, "ligand's_Bader_charge_e": -0.78, "electronic_energy_to_part_the_unrelaxed_fragments_kJ_per_mol": 572, "their_relaxation_afterwards_kJ_per_mol": {"the rest": -8, "the ligand": -7}}, "ceilings_on_the_rate": {"method": "A rough ceiling, as no path was searched: the equilibrium constant, times the rate at which the two products would rejoin if every collision of hard spheres 5 Å across did so, and at most kT/h. A barrier to rejoining, a change of spin or the need to line up makes the real rate lower, perhaps by powers of ten. It's the forward rate alone, in the high-pressure limit, so a small molecule at a reactor's pressure can be far slower, and a surface far faster. The rates aren't checked against measurements, and an error of 10 kJ/mol changes one 8-fold at 300 °C. The methods share their entropies, whose error can be tenfold too, and isn't in the spread.", "200 °C": {"log10_of_the_rate_per_s": {"ωB97M-V": -42.4, "PBE0-D3(BJ)": -39.4, "r²SCAN-D4": -38.0, "ωB97M(2)": -42.7, "CCSD(T)": -42.7}, "spread_across_methods_in_powers_of_ten": 4.7, "in_ωB97M-V": {"set_by": "the products' parting", "ΔH_kJ_per_mol": 566, "log10_of_the_prefactor_of_exp(−ΔH/RT)_per_s": 20.0}}, "300 °C": {"log10_of_the_rate_per_s": {"ωB97M-V": -31.5, "PBE0-D3(BJ)": -29.0, "r²SCAN-D4": -27.9, "ωB97M(2)": -31.7, "CCSD(T)": -31.8}, "spread_across_methods_in_powers_of_ten": 3.9, "in_ωB97M-V": {"set_by": "the products' parting", "ΔH_kJ_per_mol": 565, "log10_of_the_prefactor_of_exp(−ΔH/RT)_per_s": 20.0}}, "400 °C": {"log10_of_the_rate_per_s": {"ωB97M-V": -23.9, "PBE0-D3(BJ)": -21.8, "r²SCAN-D4": -20.8, "ωB97M(2)": -24.0, "CCSD(T)": -24.1}, "spread_across_methods_in_powers_of_ten": 3.3, "in_ωB97M-V": {"set_by": "the products' parting", "ΔH_kJ_per_mol": 564, "log10_of_the_prefactor_of_exp(−ΔH/RT)_per_s": 19.9}}}, "species": [{"species": "BMe2(OtBu)", "name": "(tert-butoxy)dimethylborane", "formula": "C6H15BO", "spin": "singlet", "starts_relaxed": {"by the learned potential": 32, "by DFT, until clearly higher": 1}, "in_PBE0-D3(BJ)": {"bonds_to_the_centre": [{"ligand": "Me", "count": 2, "distances_Å": {"B–C": 1.58}, "bond_order": 0.99, "relaxed_force_constant_N_per_m": 348, "ligand's_intrinsic_charge_e": -0.17}, {"ligand": "OtBu", "count": 1, "distances_Å": {"B–O": 1.357}, "bond_order": 1.23, "relaxed_force_constant_N_per_m": 621, "ligand's_intrinsic_charge_e": -0.15}], "angles_degrees": {"C–B–C": [119], "C–B–O": [115, 126]}, "centre's_charge_e": {"intrinsic": 0.47, "Bader": 2.12}, "dipole_moment_D": 1.43, "highest_filled_level_eV": -7.77, "orbital_gap_eV": 7.54, "zero_point_energy_kJ_per_mol": 536.5, "entropy_at_298_K_J_per_mol_K": 422, "strongest_harmonic_infrared_bands_[cm⁻¹,km/mol]": [[1154, 70], [1228, 114], [1338, 132], [1382, 426], [3141, 113]], "atoms_Å": "B 0.000 0.000 0.000; C -1.104 0.483 -1.022; H -1.356 -0.201 -1.832; H -0.753 1.412 -1.487; H -2.024 0.744 -0.495; C 0.007 0.613 1.451; H -0.836 0.203 2.019; H -0.147 1.695 1.435; H 0.921 0.392 2.003; C 0.177 -2.688 -1.657; C 1.276 -1.663 -1.422; C 1.470 -0.753 -2.625; C 2.582 -2.375 -1.105; O 0.987 -0.899 -0.244; H 0.441 -3.337 -2.494; H 0.049 -3.308 -0.769; H -0.777 -2.213 -1.885; H 0.546 -0.254 -2.914; H 1.820 -1.336 -3.478; H 2.220 0.007 -2.401; H 2.890 -3.006 -1.940; H 3.370 -1.647 -0.907; H 2.464 -3.000 -0.219"}}, {"species": "BMe2", "name": "dimethylboron", "formula": "C2H6B", "spin": "doublet", "⟨S²⟩_in_ωB97M-V": 0.751, "starts_relaxed": {"by the learned potential": 16, "by DFT, until clearly higher": 1}, "in_PBE0-D3(BJ)": {"bonds_to_the_centre": [{"ligand": "Me", "count": 2, "distances_Å": {"B–C": 1.544}, "bond_order": 1.09, "relaxed_force_constant_N_per_m": 382, "ligand's_intrinsic_charge_e": -0.12}], "angles_degrees": {"C–B–C": [129]}, "centre's_charge_e": {"intrinsic": 0.25, "Bader": 1.37}, "centre's_intrinsic_spin_population": 0.91, "dipole_moment_D": 1.06, "highest_filled_level_eV": -4.94, "orbital_gap_eV": 4.09, "zero_point_energy_kJ_per_mol": 193.3, "entropy_at_298_K_J_per_mol_K": 291, "strongest_harmonic_infrared_bands_[cm⁻¹,km/mol]": [[1009, 20], [1174, 29], [1328, 125], [1450, 16], [3056, 39]], "atoms_Å": "B 0.000 0.000 0.000; C -0.591 -1.391 -0.316; H -1.678 -1.278 -0.183; H -0.285 -2.186 0.365; H -0.435 -1.714 -1.353; C 0.295 1.178 -0.953; H -0.325 1.179 -1.859; H 1.333 1.023 -1.287; H 0.269 2.165 -0.491"}}, {"species": "OtBu", "name": "tert-butoxyl radical", "formula": "C4H9O", "smiles": "CC(C)(C)[O]", "spin": "doublet", "⟨S²⟩_in_ωB97M-V": 0.754}], "run_times": ["search over shapes, conformers and spins, with the learned potential OrbMol-v2, 3 runs (9 to 23 atoms): 17 to 120 s each on 4 vCPUs (AMD EPYC, Intel Xeon).", "PBE0-D3(BJ) relaxations and vibrations, in the DFT code (23 atoms): 147 s on 8 vCPUs (AMD EPYC).", "single points in four functionals, with PBE0's charges and bond orders, in the DFT code (23 atoms): 130 s on 8 vCPUs (AMD EPYC).", "PBE0-D3(BJ) relaxations and vibrations, in the DFT code, 2 runs (9 to 14 atoms): 50 to 55 s each on 4 vCPUs (AMD EPYC).", "single points in four functionals, with PBE0's charges and bond orders, in the DFT code, 2 runs (9 to 14 atoms): 56 to 85 s each on 4 vCPUs (AMD EPYC).", "CCSD(T) in a triple-zeta basis, and MP2 in a quadruple-zeta one, in the DFT code (23 atoms): 275 s on 32 vCPUs (AMD EPYC).", "CCSD(T) in a triple-zeta basis, and MP2 in a quadruple-zeta one, in the DFT code (9 atoms): 32 s on 8 vCPUs (AMD EPYC).", "CCSD(T) in a triple-zeta basis, and MP2 in a quadruple-zeta one, in the DFT code (14 atoms): 158 s on 16 vCPUs (AMD EPYC).", "PBE0-D3(BJ) single points of the two unrelaxed fragments, in the DFT code (14 atoms): 12 s on 4 vCPUs (AMD EPYC)."]}